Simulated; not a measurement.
{"formula": "Fe2O(CO3)2", "space_group": "C2/c", "property": "relaxed structure and formation energy", "method": {"name": "r²SCAN+U+rVV10 (U = 2.5 eV on Fe)", "program": "dft", "known_error": "On oxides and halides with a U in our tests, it missed measured formation enthalpies by 0.03 eV per atom and volumes by 2% on average. Its competing phases and elements may have used any of our builds. Put on one zero, their energies agreed within 0.13 meV per atom in nine of ten, but about one magnetic run in fifty ended in another state."}, "notes": ["The hull is built from a list of measured and predicted phases of these elements, in the same method. Most of those were relaxed by a learned potential and then loosely by DFT, which in a few left the potential's cell as it was.", "The energies of the metals with a U, and of O₂, F₂ and Cl₂, each have a shift that is fitted to measured formation enthalpies.", "A label such as O1 counts that element's sites, in the structure's order.", "The formation energy is relative to Fe's fitted energy, graphite and O₂'s fitted energy.", "In our tests on oxides, the gap in r²SCAN with a U missed measured ones by 0.5 eV on average, and was about as often too wide as too narrow.", "r²SCAN+U+rVV10 can choose the wrong magnetic order, or give one to a crystal that really has none."], "caution": "Some of these results are doubtful; see the notes after them.", "structure": {"cell": {"a": 4.855, "b": 8.63, "c": 12.903, "beta": 92.27}, "sites": [["Fe", "8f", 0.05, 0.0862, 0.3822], ["C", "8f", 0.0665, 0.2386, 0.9052], ["O", "4e", 0, 0.0318, 0.25], ["O", "8f", 0.0592, 0.3649, 0.6122], ["O", "8f", 0.0603, 0.1174, 0.5592], ["O", "8f", 0.1758, 0.2731, 0.1093]], "relaxed_in": "r²SCAN+U+rVV10 (U = 2.5 eV on Fe)", "before_relaxation": {"source": "a calculated one from the Alexandria database", "space_group": "P-1", "cell": {"a": 4.958, "b": 4.973, "c": 16.242, "alpha": 87.37, "beta": 85.19, "gamma": 60.13}, "sites": [["Fe", "2i", 0.0334, 0.3456, 0.3608], ["Fe", "2i", 0.1188, 0.3445, 0.1363], ["C", "2i", 0.1975, 0.994, 0.9022], ["C", "2i", 0.3122, 0.9928, 0.6003], ["O", "2i", 0.0576, 0.0173, 0.098], ["O", "2i", 0.0604, 0.2586, 0.5958], ["O", "2i", 0.0677, 0.3623, 0.2485], ["O", "2i", 0.1836, 0.2595, 0.9079], ["O", "2i", 0.299, 0.7399, 0.6044], ["O", "2i", 0.4208, 0.0192, 0.4003], ["O", "2i", 0.4631, 0.7413, 0.8978]]}}, "values": {"formation_energy_eV_per_atom": -1.469, "energy_above_hull_meV_per_atom": 85, "band_gap_eV": 2.92, "gap_is_direct": false, "least_direct_gap_eV": 2.94, "density_g_per_cm3": 3.05, "volume_Å3_per_atom": 12.28, "magnetic_order": "antiferromagnetic", "kind_of_order_is_decided_in_this_method": true, "net_moment_μB_per_formula_unit": 0.0, "dimensions_of_bonding": 3, "is_polar": false, "nearest_neighbours_Å": {"C–O": 1.27, "Fe–O": 1.78}, "neighbours": {"Fe": "5 O (4 at 1.78 to 1.99 and 1 at 2.30 Å) [distorted FeO₅ trigonal bipyramid]", "C": "3 O (1 at 1.27, 1 at 1.28 and 1 at 1.31 Å)", "O1": "2 Fe at 1.78 Å (149° apart)", "O2": "1 C at 1.27 Å and 1 Fe at 1.94 Å (C–O–Fe 131°)", "O3": "1 C at 1.31 Å and 2 Fe at 1.99 and 2.30 Å", "O4": "1 C at 1.28 Å and 1 Fe at 1.96 Å (C–O–Fe 120°)"}, "shortest_distances_of_other_pairs_Å": {"Fe–Fe": 3.43}, "lowest_mixture_of_other_formulas": [{"formula": "CO2", "space_group": "Pa-3", "share_of_atoms": 0.545, "formation_energy_eV_per_atom": -1.419, "structure_is_from": "the Materials Project"}, {"formula": "Fe2O3", "space_group": "R-3c", "share_of_atoms": 0.455, "formation_energy_eV_per_atom": -1.715, "structure_is_from": "the Materials Project"}], "energy_above_that_mixture_meV_per_atom": 85}, "notes_on_the_results": {"notes": ["DFT reaches this structure both by itself and after a learned potential has taken the relaxation's first steps. No distortion of lower symmetry was looked for, except any that an order of spins or orbitals brings, so the crystal may be unstable against one.", "The crystal's relaxation began in space group P-1 with 22 atoms in the primitive cell, and ended within 0.03 Å of the higher symmetry of space group C2/c.", "Through its 5 O, Fe shares an edge with 1 Fe, and corners with 1 Fe (Fe–O–Fe 149°) and 4 C. Through its 3 O, C shares corners with 4 Fe.", "The crystal's strongest bonds, judged by their lengths, formed layers before its relaxation, and now form a three-dimensional network. A bond that joins them, Fe–O, has shortened from 3.83 to 2.30 Å.", "No other structure of this formula was found to lie lower.", "A non-collinear magnetic order, of which none was calculated, is likely to be lower.", "Occupations of the d shells' natural orbitals, out of 1 for each spin, with U = 2.5 eV on Fe: Fe, majority 0.99 × 4, 0.98 and minority 0.26, 0.21, 0.18, 0.12, 0.09.", "The band gap is indirect, from a point near k = (0.21, 0, 0.02) to the zone-boundary point k = (0.5, 0.5, 0). The least direct gap lies at the zone-boundary point k = (0.5, 0.5, 0). Here k is in the reciprocal axes of the conventional cell."]}, "run_times": {"relaxation_and_ground_state": ["The learned potential PET-OMat, first guess at the structure, which DFT may not use (22 atoms): 11 s on 4 vCPUs (AMD EPYC).", "r²SCAN+U+rVV10 single point, 25 runs: from 6 s (22 atoms, 40 k-points, spin-polarised, light settings) to 78 s (44 atoms, 42 k-points, spin-polarised, light settings) on 16 vCPUs, summing to 8.9 min.", "r²SCAN+U+rVV10 relaxation, 9 runs (spin-polarised): from 9 s (22 atoms, 24 k-points, 2 steps) to 2.7 min (44 atoms, 96 k-points, 2 steps) on 16 vCPUs, summing to 10 min.", "r²SCAN+U+rVV10 single point with band energies, 2 runs (22 atoms, 192 k-points, spin-polarised): 43 s (bands at 78 k-points) and 4.8 min (bands at 186 k-points) on 16 vCPUs.", "Together these used 6.5 vCPU-hours."]}}